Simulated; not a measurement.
{"formula": "MgHg2Te3", "space_group": "Cc", "property": "dielectric response", "method": {"name": "r²SCAN perturbation theory for the field, and r²SCAN+rVV10 finite displacements for the vibrations, at 0 K", "program": "dft", "known_error": "In our tests against measurements, in r²SCAN, electronic permittivities of main-group and closed-shell compounds were typically 4% too high (65 crystals), and static ones under 20 were 4% off (85, mostly measured at room temperature)."}, "notes": ["In our tests on crystals that have gaps under 1.5 eV and no Pb or Bi, the electronic permittivity was up to 40% off.", "The indices and the reflectance, at normal incidence, hold well below the gap and above the vibrations, and the polarisability is by Clausius and Mossotti's relation. A single permittivity is a mean over directions, and the single index and the reflectance follow from the mean electronic permittivity. The principal indices are listed lowest first, and the birefringence is their spread.", "Tensors have x along a and y in the plane of a and b, and a Born tensor is that of the atom at its site's listed position, with a row for each direction of the field. An element's sites are numbered in the structure's order.", "The listed frequencies are harmonic, at Γ and transverse, with each degenerate set given once. Stability away from Γ wasn't calculated.", "The static permittivity is for a cell that keeps its shape, so it leaves out any part from a piezoelectric strain.", "The remaining notes are on the crystal's structure and ground state.", "The ground state's two gaps alone don't show whether spin–orbit coupling has inverted the bands.", "Without spin–orbit coupling, a narrow gap in r²SCAN+rVV10 of a compound of Sb, Te, Hg or Tl can be too wide as well as too narrow.", "With spin–orbit coupling a gap in r²SCAN+rVV10 is usually too narrow, unless the bands are inverted, so it needn't be nearer the real one than the gap without."], "caution": "Some of these results are doubtful; see the notes after them.", "values": {"static_permittivity": 15.4, "electronic_permittivity": 9.27, "ionic_permittivity": 6.11, "refractive_index": 3.05, "principal_refractive_indices": [3.028, 3.039, 3.068], "birefringence": 0.04, "reflectance_below_the_gap": 0.256, "electronic_polarisability_Å3_per_formula_unit": 36.0, "static_permittivity_tensor": [[15.2, 0, -0.3], [0, 15.1, 0], [-0.3, 0, 15.9]], "electronic_permittivity_tensor": [[9.24, 0, -0.04], [0, 9.17, 0], [-0.04, 0, 9.41]], "born_charges_e": [{"site": "Mg", "mean": 1.94, "tensor": [[1.95, -0.05, 0.06], [-0.05, 2.0, -0.26], [0.09, 0.28, 1.85]]}, {"site": "Hg1", "mean": 2.76, "tensor": [[2.74, 0.22, -0.18], [-0.3, 2.72, -0.06], [-0.17, 0.05, 2.81]]}, {"site": "Hg2", "mean": 2.77, "tensor": [[2.75, 0.19, 0.11], [-0.33, 2.72, -0.22], [0.09, 0.29, 2.82]]}, {"site": "Te1", "mean": -2.49, "tensor": [[-2.52, 0.04, 0.11], [-0.01, -2.42, -0.06], [0.07, -0.01, -2.53]]}, {"site": "Te2", "mean": -2.54, "tensor": [[-2.5, -0.01, -0.1], [-0.07, -2.49, -0.07], [-0.06, 0.02, -2.63]]}, {"site": "Te3", "mean": -2.43, "tensor": [[-2.42, -0.03, -0.01], [-0.04, -2.53, -0.11], [-0.03, 0, -2.33]]}], "infrared_active_frequencies_cm-1": [17, 19, 21, 24, 29, 32, 36, 39, 43, 49, 88, 95, 97, 101, 107, 118, 118, 120, 122, 123, 125, 125, 132, 133, 136, 137, 137, 244, 244, 244, 248, 253, 259], "permittivity_that_each_adds": [0.0, 0.01, 0.09, 0.0, 0.15, 0.45, 0.62, 0.01, 0.51, 0.38, 0.25, 0.65, 0.09, 0.2, 0.15, 0.76, 0.42, 0.06, 0.21, 0.0, 0.01, 0.1, 0.08, 0.03, 0.01, 0.06, 0.0, 0.0, 0.0, 0.28, 0.28, 0.23, 0.0], "other_optical_frequencies_cm-1": [], "highest_polar_longitudinal_frequency_cm-1": 263}, "structure": {"cell": {"a": 7.952, "b": 13.764, "c": 7.976, "beta": 109.63}, "sites": [["Mg", "4a", 0, 0.0832, 0], ["Hg", "4a", 0.0017, 0.4171, 1.0021], ["Hg", "4a", 0.0029, 0.2491, 0.504], ["Te", "4a", 0.3723, 0.0841, 0.1258], ["Te", "4a", 0.3799, 0.252, 0.6274], ["Te", "4a", 0.3798, 0.4196, 0.1303]], "relaxed_in": "r²SCAN+rVV10", "starting_structure": "a calculated one from the Open Quantum Materials Database"}, "ground_state": {"method": "r²SCAN+rVV10", "program": "dft", "energy_above_hull_meV_per_atom": 13, "magnetic_order": "none"}, "notes_on_the_results": {"notes": ["The least direct gap is only 0.67 eV in r²SCAN, whose gaps are usually too narrow, so the electronic permittivity and the figures that follow from it may be too large. In our tests r²SCAN's ε∞ was 7% above measurement in GaAs, but 29% in Cu₂O, whose band edge has d states.", "Of the 6.11 that the ions add to the mean permittivity, 0.76 comes from the vibration at 118 cm⁻¹ (kinetic energy 75% Te and 25% Hg), 0.65 from that at 95 cm⁻¹ (58% Hg and 39% Te) and 0.62 from that at 36 cm⁻¹ (60% Hg and 34% Te). The lowest vibration that adds 0.1 or more is at 29 cm⁻¹ (67% Hg and 30% Te), and adds 0.15. The polar vibrations' mean frequency, weighted by what each adds and taken over inverse squares, is 55 cm⁻¹.", "The lowest optical vibration's kinetic energy is 72% Hg and 28% Te, and the highest one's 92% Mg.", "The lowest frequency is too near zero to tell whether the crystal would distort, since for such a vibration a real one under 20 cm⁻¹ can't be told from an imaginary one.", "Spin–orbit coupling may invert the bands, and these values, which leave it out, could then be far off."]}, "run_times": {"this_property": ["r²SCAN+rVV10 finite-difference Γ-point phonons with their ground state (12 atoms, 96 k-points): 18 s on one H100 GPU.", "r²SCAN DFPT permittivity and Born charges with their ground state (12 atoms, 96 k-points, further k-points of its own for the field's response): 11 min on 4 vCPUs (Intel Xeon 6975P-C).", "Together these used 44 vCPU-minutes and 18 s of an H100."]}}